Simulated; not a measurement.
{"formula": "Ba3GdInS6", "space_group": "R-3c", "property": "surface energy and band edges", "of": {"face": "(0 5 -5 4)", "termination": "S, with S at 0.10 Å and S at 0.37 Å beneath it as cut"}, "method": {"name": "r²SCAN+rVV10 on a slab, with HSE06 for the band edges that are marked so", "program": "dft", "known_error": "Magnets with a gap are untested, and on ten faces of other crystals ionisation energies were on average 0.8 eV too low in r²SCAN and 0.4 eV off in HSE06, and up to 1.7 and 1.1 too low."}, "notes": ["The slab was started in the crystal's magnetic order, and no other was tried at the face.", "The band edges are the crystal's own, and leave out the face's states in the gap.", "The moments are sizes, for each element's outermost atoms, however deep those lie. Each is within a sphere whose radius is about 0.4 of its atom's shortest bond, so a change in that bond at the face changes the value by that alone.", "The cut parts a slightly buckled plane of atoms, and a face that ends in the whole plane can have very different values.", "The cut breaks 14.7 Ba–S (3.16 to 3.33 Å), 2.4 In–S (2.63 Å) and 1.2 Gd–S (2.79 Å) bonds per nm², for the two new faces together.", "The slab's atoms weren't shaken in DFT, so any distortion that orders the orbitals at the face may have been missed. In our tests with a U on six faces whose ions have a choice of orbitals, shaking lowered two surface energies, by 12 and 23%.", "The slab is bare and stoichiometric. A learned potential (PET-OMat, with Tb for Gd) chose its cut and starting positions, from which r²SCAN+rVV10 relaxed it, with its middle held. A reconstruction may have been missed.", "The remaining notes are on the crystal's structure and ground state.", "The gap in r²SCAN+rVV10 is typically 20 to 30% too narrow, by our tests.", "r²SCAN+rVV10 can choose the wrong magnetic order, or give one to a crystal that really has none."], "caution": "The crystal's structure or ground state is in some doubt; see the notes after the results.", "structure": {"cell": {"a": 12.107, "c": 13.84}, "sites": [["Ba", "18e", 0.3805, 0, 0.25], ["Gd", "6a", 0, 0, 0.25], ["In", "6b", 0, 0, 0], ["S", "36f", 0.0274, 0.1841, 0.3836]], "relaxed_in": "r²SCAN+rVV10", "starting_structure": "a measured one from the Crystallography Open Database", "slab": {"atoms": 198, "thickness_A": 16.1, "surface_cell": {"a": 12.11, "b": 26.97, "gamma": 90.0}}}, "values": {"surface_energy_J_per_m2": 0.77, "ionisation_energy_eV": 5.32, "electron_affinity_eV": 2.47, "ionisation_energy_hse06_eV": 5.63, "electron_affinity_hse06_eV": 2.22, "gap_at_face_eV": 2.04, "filled_surface_states_above_valence_top_eV": 0.66, "empty_surface_states_below_conduction_bottom_eV": 0.16, "tensile_surface_stress_averaged_over_directions_N_per_m": 0.6, "outer_atoms_move_out_from_slab_middle_A": {"S": 0.0}, "moment_within_spheres_of_topmost_atoms_μB": {"Gd": 6.95}, "their_moment_within_spheres_in_the_crystal_μB": {"Gd": 6.97}}, "ground_state": {"method": "r²SCAN+rVV10", "program": "dft", "energy_above_hull_meV_per_atom": 0, "magnetic_order": "ferromagnetic", "kind_of_order_is_decided_in_this_method": false}, "notes_on_the_results": {"notes": ["Another cut of this face gives 0.83 J/m².", "The remaining notes are on the crystal's structure and ground state.", "The magnetic order is undecided, since the lowest states are too close to rank with confidence."]}, "run_times": {"this_property": ["The learned potential PET-OMat, first guess at the structure, which DFT may not use (22 atoms): 10 s on 4 vCPUs (AMD EPYC).", "The learned potential PET-OMat, screening and relaxations of candidate slabs, 6 runs: from 10 s (at most 96 atoms) to 4.3 min (at most 96 atoms, 12 faces) on 16 vCPUs, summing to 12 min.", "r²SCAN+rVV10 relaxation in a fixed cell, 5 runs (spin-polarised, cell with vacuum): from 55 s (44 atoms, 4 k-points, 5 steps) to 3.8 min (88 atoms, 2 k-points, 12 steps) on 16 vCPUs (AMD EPYC), summing to 12 min.", "r²SCAN+rVV10 relaxation in a fixed cell, 3 runs (2 k-points, spin-polarised, cell with vacuum): from 2.7 min (132 atoms, 6 steps) to 4.4 min (198 atoms, 6 steps) on 32 vCPUs (AMD EPYC), summing to 11 min.", "r²SCAN+rVV10 single point, 22 runs (spin-polarised): from 9 s (22 atoms, 3×3×3 k-mesh) to 25 min (66 atoms, 49 k-points, cell with vacuum) on 16 vCPUs (AMD EPYC), summing to 87 min.", "r²SCAN+rVV10 single point, 2 runs (22 atoms, spin-polarised): 31 s (20 k-points) and 38 s (24 k-points) on 4 vCPUs (AMD EPYC).", "r²SCAN+rVV10 single point, 3 runs (spin-polarised, cell with vacuum): from 2.8 min (198 atoms, 2 k-points) to 30 min (110 atoms, 25 k-points) on 32 vCPUs, summing to 49 min.", "r²SCAN+rVV10 single point with band energies, 4 runs (spin-polarised): from 11 s (22 atoms, 3×3×3 k-mesh, bands at 1 k-point) to 19 min (198 atoms, 2 k-points, bands at 9 k-points, cell with vacuum) on 16 vCPUs (AMD EPYC), summing to 37 min.", "r²SCAN+rVV10 single point with band energies (198 atoms, 2 k-points, bands at 9 k-points, spin-polarised, cell with vacuum): 8.8 min on 32 vCPUs (AMD EPYC).", "HSE06 single point with band energies (22 atoms, 3×3×3 k-mesh, bands at 2 k-points, spin-polarised): 83 s on 16 vCPUs (AMD EPYC).", "HSE06 single point, 4 runs (spin-polarised, cell with vacuum): from 2.8 min (44 atoms, 4 k-points) to 8.6 min (132 atoms, 1 k-point) on 16 vCPUs (AMD EPYC), summing to 24 min.", "Together these used 83 vCPU-hours.", "These runs were for 8 cuts of its faces together."]}}